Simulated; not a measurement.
{"formula": "SrNi3Ti4O12", "space_group": "Im-3", "property": "orbital make-up of the electronic states", "method": {"name": "r²SCAN+U (U = 2.4 eV on Ni and 1.4 eV on Ti), with Löwdin's projections of the states", "program": "our DFT code", "known_error": "In our tests on eleven compounds of Cr to Ni, VASP's U, which acts on other orbitals than our DFT code's, gave the d states 1 to 9 points more of the valence edge, in one made the lowest empty state another band's, and moved the d states' centre up by up to 0.4 eV and the anion's p down by up to 0.6 in the five where those were compared, while another choice of orbitals often changes a share by 10 to 60% of itself."}, "notes": ["Our DFT code projects the states on free atoms' orbitals, made orthogonal by Löwdin's method, and our own script averages over energy, so counts and shares are approximate.", "A shell's centre is the mean energy of the middle 80% of its filled states, over all its element's atoms, and its marks are the means around their 10% and 90% points. Its count includes its share of the bonds, so a formally empty shell has one too.", "What a shell has below the lowest energy that is counted, as in the 2s bands of N, O and F, is left out, so its count can be short.", "Energies are from the valence-band top, and states are counted down to −12 eV. A shell may have gaps between its marks, so its centre is a mean and needn't be a level. Weight in a distant band can pull a mark far out, and the centre too.", "The U lowers the filled states of the shell that it acts on and raises the empty ones, so these figures depend on its size.", "The shares of the highest filled and the lowest empty state are means over any states that are degenerate with them. Those within 0.3 eV can differ, since a flatter band nearby can outweigh that state.", "The rest of the states lies in shells that aren't named, such as most elements' outer s, or in no orbital, as between the atoms. Most metals' empty p shells aren't projected on, so their neighbours' counts and shares take in part of that weight.", "The empty d shell of Sr is projected on for the shares, and not for the counts.", "The d shell of Sr is wide enough to take in part of the neighbours' states, so its weight in the filled states can be too high.", "The remaining notes are on the crystal's structure and ground state.", "In our tests on oxides of divalent Mn or Ni, the gap in r²SCAN with a U was mostly too narrow, by up to 1.8 eV.", "r²SCAN+U can choose the wrong magnetic order, or give one to a crystal that really has none."], "caution": "The crystal's structure or ground state is in some doubt; see the notes after the results.", "values": {"filled_shells": {"Ni 3d": {"electrons_per_atom": 8.2, "centre_eV": -3.31, "lower_mark_eV": -5.5, "upper_mark_eV": -1.4}, "Ti 3d": {"electrons_per_atom": 1.9, "centre_eV": -3.8, "lower_mark_eV": -5.3, "upper_mark_eV": -1.5}, "O 2p": {"electrons_per_atom": 5.0, "centre_eV": -3.02, "lower_mark_eV": -5.2, "upper_mark_eV": -1.1}}, "shares_within_0.3_eV_of_the_valence_band_top_percent": {"O 2p": 70, "Ni 3d": 22, "Ti 3d": 5, "the rest": 2}, "shares_within_0.3_eV_of_the_conduction_band_bottom_percent": {"Ti 3d": 94, "O 2p": 3, "Ni 3d": 2}, "shares_of_the_highest_filled_state_percent": {"O 2p": 76, "Ni 3d": 22, "Sr 4d": 1, "the rest": 2}, "shares_of_the_lowest_empty_state_percent": {"Ti 3d": 100}, "other_spins_edge_below_the_valence_band_top_eV": 0.8, "other_spins_edge_above_the_conduction_band_bottom_eV": 0.01, "top_and_bottom_have_opposite_spins": false}, "structure": {"cell": {"a": 7.46}, "sites": [["Sr", "2a", 0, 0, 0], ["Ni", "6b", 0, 0.5, 0.5], ["Ti", "8c", 0.25, 0.25, 0.25], ["O", "24g", 0, 0.1855, 0.3038]], "relaxed_in": "r²SCAN+U (U = 2.4 eV on Ni and 1.4 eV on Ti)", "starting_structure": "a calculated one from the Open Quantum Materials Database"}, "ground_state": {"method": "r²SCAN+U", "program": "our DFT code", "energy_above_hull_meV_per_atom": 70, "magnetic_order": "ferromagnetic", "kind_of_order_is_decided_in_this_method": false}, "notes_on_the_results": {"notes": ["The remaining notes are on the crystal's structure and ground state.", "The magnetic order is undecided, since the lowest states are too close to rank with confidence.", "The gap depends on the order: in r²SCAN+U and on the same k-points, another state, with opposed spins and no net moment, has a gap that is 0.14 eV wider.", "The electrons with a U may settle in several states, and this is the lowest that a search found in this cell."]}, "run_times": {"this_property": ["Our DFT code, r²SCAN+U single point with density of states, 2 runs (20 atoms, 5×5×5 k-mesh, 11×11×11 k-mesh for the density of states, spin-polarised): 35 to 36 s each on 16 vCPUs (AMD EPYC).", "Of these, the runs added for the analysis of the shells (methods run: r²SCAN+U) used 9.6 vCPU-minutes.", "Of these, the runs added for the analysis of the band edges (methods run: r²SCAN+U) used 9.3 vCPU-minutes.", "A calculation may also rest on runs that weren't added for it."]}}